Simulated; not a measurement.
{"formula": "YbBe2Si2", "space_group": "P4/nmm", "property": "orbital make-up of the electronic states", "method": {"name": "r²SCAN, with Löwdin's projections of the states", "program": "our DFT code", "known_error": "In our tests on 61 crystals, our DFT code and VASP agreed within 0.05 eV on a centre and 1 point on a share nine times in ten, but another choice of orbitals often changes a share by 10 to 60% of itself, and typically moves a centre by 0.1 eV, or by 0.3 for an early metal's d and 0.7 for a metal's p."}, "notes": ["Our DFT code projects the states on free atoms' orbitals, made orthogonal by Löwdin's method, and our own script averages over energy, so counts and shares are approximate.", "A shell's centre is the mean energy of the middle 80% of its filled states, over all its element's atoms, and its marks are the means around their 10% and 90% points. Its count includes its share of the bonds, so a formally empty shell has one too.", "Energies are from the Fermi level, and states are counted down to −12 eV, or −17 for Yb 5d and Si 3p. A shell may have gaps between its marks, so its centre is a mean and needn't be a level. Weight in a distant band can pull a mark far out, and the centre too.", "Densities of states are of both spins, and are converged to about 5%, except beside narrow peaks and in dips. Those at the Fermi level are averaged over about 0.1 eV, so beside a steep edge they take in its tail.", "The rest of the states lies in shells that aren't named, such as most elements' outer s, or in no orbital, as between the atoms. Most metals' empty p shells aren't projected on, so their neighbours' counts and shares take in part of that weight.", "The d shell of Yb is wide enough to take in part of the neighbours' states, so its weight in the filled states and at the Fermi level can be too high.", "These states are calculated without spin–orbit coupling, which would split Yb 4f.", "The remaining notes are on the crystal's structure and ground state.", "r²SCAN binds trivalent Yb too weakly, by about 0.6 eV for each Yb atom beyond its usual error, and divalent YbCl₂ by 0.4, in our tests against measurement. It also puts Yb's filled 4f levels too high, which narrows the gap of a compound of divalent Yb or closes it."], "values": {"filled_shells": {"Yb 5d": {"electrons_per_atom": 2.0, "centre_eV": -4.51, "lower_mark_eV": -9.8, "upper_mark_eV": -1.0}, "Yb 4f": {"electrons_per_atom": 13.7, "centre_eV": -0.55, "lower_mark_eV": -0.7, "upper_mark_eV": -0.4}, "Si 3p": {"electrons_per_atom": 2.6, "centre_eV": -3.99, "lower_mark_eV": -7.6, "upper_mark_eV": -1.4}}, "states_at_the_fermi_level_per_eV_per_atom": 0.21, "mean_states_per_eV_per_atom_in_ranges_from_the_fermi_level": {"−1.5 to 0 eV": 1.97, "−0.3 to 0 eV": 0.32, "0 to 0.3 eV": 0.22, "0 to 1.5 eV": 0.3}, "shares_at_the_fermi_level_percent": {"Yb 4f": 39, "Si 3p": 27, "Yb 5d": 11, "the rest": 22}, "states_at_the_fermi_level_per_eV_per_atom_of_its_element": {"Yb 5d": 0.12, "Yb 4f": 0.41, "Si 3p": 0.14}}, "structure": {"origin_choice": 2, "cell": {"a": 3.846, "c": 9.566}, "sites": [["Yb", "2c", 0.25, 0.25, 0.2515], ["Be", "2a", 0.75, 0.25, 0], ["Be", "2c", 0.25, 0.25, 0.633], ["Si", "2b", 0.75, 0.25, 0.5], ["Si", "2c", 0.25, 0.25, 0.8657]], "relaxed_in": "r²SCAN", "starting_structure": "a calculated one from the Alexandria database"}, "ground_state": {"method": "r²SCAN", "program": "our DFT code", "energy_above_hull_meV_per_atom": 17, "magnetic_order": "none"}, "notes_on_the_results": {"notes": ["Within 1.5 eV of the Fermi level the density of states, per eV and atom and averaged over about 0.1 eV, is highest (11.12) at −0.55 eV. It stays above half of that from −0.68 to −0.43 eV. Within 1.5 eV of the Fermi level it is lowest (0.20) at +0.05 eV.", "The remaining notes are on the crystal's structure and ground state.", "Spin–orbit coupling takes the ground state's density of states at the Fermi level from 0.21 to 0.28 per eV per atom."]}, "run_times": {"this_property": ["Our DFT code, r²SCAN single point with density of states (10 atoms, 324 k-points, 2,023-point k-mesh for the density of states): 17 s on 16 vCPUs (Intel Xeon)."]}}